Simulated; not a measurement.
{"formula": "Fe2Pd5Pt2", "space_group": "C2/m", "property": "magnetic moments under pressure", "method": {"name": "r²SCAN, from cells of slightly less and more volume with the shape and atoms relaxed, at 0 K", "program": "dft", "known_error": "In our tests of r²SCAN on three strongly magnetic metals, the net moment's fall with pressure was within 12% of the measured one in two of them, but three times too small in YFe₂, and in 29 crystals whose d ln m/d ln V was 1 or more, another meta-GGA found no magnetic order in half, and typically differed by a factor of two in the rest."}, "notes": ["The values leave out spin–orbit coupling.", "The remaining notes are on the crystal's structure and ground state.", "r²SCAN puts the magnetic metals Cr, Fe and Co too low in energy beside many of their compounds, so one that has been made can seem unstable, most of all where that element is among its competing phases.", "r²SCAN can give a metal moments that are too large, or that the real one lacks, and can choose the wrong order."], "values": {"log_moment_slope_with_log_volume": 0.22, "hydrostatic_bulk_modulus_GPa": 198}, "structure": {"cell": {"a": 8.727, "b": 3.79, "c": 8.307, "beta": 107.65}, "sites": [["Fe", "4i", 0.0015, 0, 0.6719], ["Pd", "2a", 0, 0, 0], ["Pd", "4i", 0.3352, 0, 0.1167], ["Pd", "4i", 0.3392, 0, 0.4453], ["Pt", "4i", 0.3375, 0, 0.7727]], "relaxed_in": "r²SCAN", "starting_structure": "a calculated one from the Alexandria database"}, "ground_state": {"method": "r²SCAN", "program": "dft", "energy_above_hull_meV_per_atom": 25, "magnetic_order": "ferromagnetic"}, "notes_on_the_results": {"notes": ["With 2% less and more volume (steps of 0.02 in ln V), and the shape and atoms relaxed, in the same magnetic order, the pressure changes by +4.17 and −3.75 GPa, which is a bulk modulus of 198 GPa. Each 1% of volume changes a by 0.36%, b by 0.27% and c by 0.37%, and the angles too.", "The integral of the spin density's size, which is 1.10 μB per atom, changes by −0.46% when squeezed and by +0.42% when stretched, so d ln m/d ln V is 0.22. The net moment changes by −0.035 and +0.032 μB per formula unit."]}, "run_times": {"this_property": ["r²SCAN relaxation in a fixed cell, 9 runs (9 atoms, 675 k-points, spin-polarised): from 18 s (2 steps) to 70 s (4 steps) on 16 vCPUs, summing to 7.2 min."]}}